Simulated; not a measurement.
{"formula": "Na2CrCl4", "space_group": "P2_1/c", "property": "relaxed structure and formation energy", "method": {"name": "r²SCAN+U (U = 1 eV on Cr)", "program": "dft", "known_error": "On oxides and halides with a U in our tests, it missed measured formation enthalpies by 0.03 eV per atom and volumes by 1% on average. Its competing phases and elements may have used any of our builds. Put on one zero, their energies agreed within 0.13 meV per atom in nine of ten, but about one magnetic run in fifty ended in another state."}, "notes": ["A learned potential took the relaxation's first steps, and DFT finished it. No distortion of lower symmetry was looked for, except any that an order of spins or orbitals brings, so the crystal may be unstable against one.", "The hull is built from a list of measured and predicted phases of these elements, in the same method. Most of those were relaxed by a learned potential and then loosely by DFT, which in a few left the potential's cell as it was.", "The energies of the metals with a U, and of O₂, F₂ and Cl₂, each have a shift that is fitted to measured formation enthalpies.", "A label such as Cl1 counts that element's sites, in the structure's order.", "The formation energy is relative to bcc Na, Cr's fitted energy and Cl₂'s fitted energy.", "Its gap is called direct or indirect in the zone of the magnetic cell, which is twice as large as the crystal's primitive cell and folds its bands.", "In our tests on five chlorides and bromides, the gap in r²SCAN with a U was up to 1.5 eV too narrow.", "r²SCAN+U can choose the wrong magnetic order, or give one to a crystal that really has none."], "caution": "Some of these results are doubtful; see the notes after them.", "structure": {"cell": {"a": 3.948, "b": 11.529, "c": 6.939, "beta": 92.33}, "sites": [["Na", "4e", 0.4845, 0.1816, 0.5941], ["Cr", "2a", 0, 0, 0], ["Cl", "4e", 0.0106, 0.6963, 0.6158], ["Cl", "4e", 0.44, 0.0473, 0.2421]], "relaxed_in": "r²SCAN+U (U = 1 eV on Cr)", "before_relaxation": {"source": "a measured one from the Crystallography Open Database", "space_group": "P2_1/c", "cell": {"a": 3.941, "b": 11.591, "c": 6.962, "beta": 92.47}, "sites": [["Na", "4e", 0.4847, 0.179, 0.5965], ["Cr", "2a", 0, 0, 0], ["Cl", "4e", 0.0064, 0.6963, 0.621], ["Cl", "4e", 0.4433, 0.0472, 0.2479]]}}, "values": {"formation_energy_eV_per_atom": -1.767, "energy_above_hull_meV_per_atom": 4, "band_gap_eV": 1.82, "gap_is_direct": true, "least_direct_gap_eV": 1.82, "density_g_per_cm3": 2.52, "volume_Å3_per_atom": 22.54, "magnetic_order": "antiferromagnetic", "kind_of_order_is_decided_in_this_method": true, "net_moment_μB_per_formula_unit": 0.0, "dimensions_of_bonding": 3, "is_polar": false, "nearest_neighbours_Å": {"Cr–Cl": 2.4, "Na–Cl": 2.77}, "neighbours": {"Na": "7 Cl (6 at 2.77 to 2.89 and 1 at 3.30 Å)", "Cr": "6 Cl (2 at 2.40, 2 at 2.43 and 2 at 2.88 Å) [CrCl₆ octahedron, uneven bonds, angles 84 to 96°]", "Cl1": "1 Cr at 2.40 Å and 4 Na at 2.77 to 2.88 Å", "Cl2": "2 Cr at 2.43 and 2.88 Å and 3 Na (1 at 2.88, 1 at 2.89 and 1 at 3.30 Å)"}, "shortest_distances_of_other_pairs_Å": {"Na–Na": 3.81, "Cr–Cr": 3.95, "Na–Cr": 4.0}, "lowest_mixture_of_other_formulas": [{"formula": "NaCl", "space_group": "Fm-3m", "share_of_atoms": 0.571, "formation_energy_eV_per_atom": -2.086, "structure_is_from": "the Materials Project"}, {"formula": "CrCl2", "space_group": "Cmc2_1", "share_of_atoms": 0.429, "formation_energy_eV_per_atom": -1.352, "structure_is_by_analogy": true}], "energy_above_that_mixture_meV_per_atom": 4}, "measured": ["Measured at an unlisted temperature: a = 3.941 Å, b = 11.591 Å, c = 6.962 Å and β = 92.47° (Kanno, Solid State Ionics 39, 233, 1990; COD 1540206). The relaxed volume is 0.7% smaller. In the measured cell, the relaxed fractional coordinates put every atom within 0.05 Å of its measured place.", "The measured magnetic order is antiferromagnetic, doubling the 3.9 Å axis, at 4.6 K, by neutron diffraction, on a powder (ter Veer et al., Journal of Physical Chemistry C, 2026).", "The measured Néel temperature is 8.5 ± 0.5 K, from the heat capacity, on a polycrystal (ter Veer et al., Journal of Physical Chemistry C, 2026).", "A real order can be non-collinear, or repeat over a longer distance than any of the few arrangements that are calculated.", "Measured: volume 22.69 Å³/atom (diffraction)."], "notes_on_the_results": {"notes": ["Through its 7 Cl, Na shares faces with 2 Na, edges with 3 Na and 4 Cr, and corners with 6 Na and 2 Cr. Through its 6 Cl, Cr shares edges with 8 Na and 2 Cr, and corners with 4 Na.", "The CrCl₂ in the mixture lies 4 meV per atom below a measured form, which is in space group Pnnm (COD 2310476).", "Another structure of this formula, one built by analogy in space group Pbam, lies 10 meV per atom above the crystal.", "The relaxed crystal is itself among the listed phases, one from the Materials Project, and the Materials Project or the COD lists a sample in its space group.", "Occupations of the d shells' natural orbitals, out of 1 for each spin, with U = 1 eV on Cr: Cr, majority 0.99 × 3, 0.98, 0.27 and minority 0.17, 0.08, 0.05, 0.03 × 2.", "The electrons with a U may settle in several states, and this is the lowest that a search found in this cell."]}, "run_times": {"relaxation_and_ground_state": ["r²SCAN+U single point, 9 runs (spin-polarised): from 12 s (14 atoms, 30 k-points, light settings) to 27 s (28 atoms, 8 k-points, light settings) on 4 vCPUs (AMD EPYC), summing to 2.4 min.", "r²SCAN+U single point, 10 runs (spin-polarised): from 10 s (14 atoms, 36 k-points, light settings) to 28 s (28 atoms, 72 k-points) on 16 vCPUs (AMD EPYC), summing to 2.6 min.", "r²SCAN+U search for the lowest filling of the orbitals, 2 runs (spin-polarised, light settings): 12 s (14 atoms, 8 k-points) and 17 s (28 atoms, 6 k-points) on 4 vCPUs (AMD EPYC).", "r²SCAN+U relaxation (14 atoms, 36 k-points, spin-polarised, 6 steps): 14 s on 16 vCPUs (AMD EPYC).", "r²SCAN+U single point with band energies, 2 runs (28 atoms, 72 k-points, spin-polarised): 22 s (bands at 5 k-points) and 56 s (bands at 68 k-points) on 16 vCPUs (AMD EPYC).", "Together these used 78 vCPU-minutes."]}}